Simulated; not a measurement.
{"formula": "K2Tl2CdCl6", "space_group": "C2/m", "property": "refractive index and optical absorption", "method": {"name": "r²SCAN+rVV10 by independent particles, moved to HSE06's gap, without excitons, local fields, phonons or spin–orbit coupling", "program": "dft", "known_error": "In our tests on 54 crystals with direct gaps over 1.2 eV, it missed the refractive index measured below the gap by 3% on average, while Abbe numbers were about a quarter too high, and absorption near the edge was often only half the measured."}, "notes": ["If p, d or f levels of Tl form a band edge, spin–orbit coupling mixes them, which can brighten a weak or forbidden transition, though not one that parity forbids, and can shrink the spread between polarisations.", "The onsets rest on HSE06's gap, which is too narrow in such halides, and leave out excitons, which lower a real edge and so take back part of that error. In our tests on five, that gap lay from 1.5 eV under the measured edge of absorption to 0.3 above it.", "In our tests on five halides of Tl or Pb, HSE06's gap with the coupling was 0.4 to 1.0 eV narrower than the measured one.", "Coordinates of k are in the reciprocal axes of the conventional cell.", "The remaining notes are on the crystal's structure and ground state.", "Without spin–orbit coupling, the gap in r²SCAN+rVV10 of a halide of Tl or Pb is typically about 10% too narrow.", "With spin–orbit coupling a gap in r²SCAN+rVV10 is usually too narrow, so it needn't be nearer the real one than the gap without."], "caution": "Some of these results are doubtful; see the notes after them.", "structure": {"cell": {"a": 7.691, "b": 12.502, "c": 7.48, "beta": 108.8}, "sites": [["K", "4g", 0, 0.3416, 0], ["Tl", "4h", 0, 0.1827, 0.5], ["Cd", "2a", 0, 0, 0], ["Cl", "4i", 0.2024, 0, 0.7682], ["Cl", "8j", 0.2159, 0.1482, 0.2119]], "relaxed_in": "r²SCAN+rVV10", "starting_structure": "a calculated one from the Alexandria database"}, "values": {"refractive_index_at_long_wavelengths": 1.8, "electronic_permittivity": 3.23, "refractive_index_at_589_nm": 1.84, "refractive_index_at_589_nm_by_polarisation": {"at 4° from a": 1.82, "along b": 1.84, "nearly perpendicular to the ab plane": 1.86}, "birefringence_at_long_wavelengths": 0.032, "birefringence_at_589_nm": 0.038, "abbe_number": 26, "onset_of_direct_absorption_at_1_per_μm_eV": 4.67, "onset_above_band_gap_eV": 0.22, "onset_of_direct_absorption_at_10_per_μm_eV": 5.08, "direct_absorption_at_589_nm_per_μm": 0, "efficiency_of_an_ideal_solar_cell_0.5_μm_thick_by_direct_absorption_percent": 0.0}, "ground_state": {"method": "r²SCAN+rVV10", "program": "dft", "energy_above_hull_meV_per_atom": 49, "magnetic_order": "none"}, "notes_on_the_results": {"notes": ["Every transition is moved up by 0.62 eV, which makes the least direct gap 4.64 eV, as in HSE06. The band gap in HSE06 is 4.45 eV, and without phonons nothing is absorbed between the two.", "The transition across r²SCAN+rVV10's least direct gap, at a point near k = (0.67, 0, −0.07), is forbidden or nearly so: its Kane energy 2|p|²/m is under 0.01 eV. The first transition at that point whose mean Kane energy is 1 eV or more lies 0.52 eV higher.", "Some polarisation reaches 1 per μm at 4.64 eV, and at 4.88 eV all of them do, a spread of 0.23 eV. The first polarisation lies nearly perpendicular to the ab plane and the last at 6° from a, 89° apart.", "Up to 12 eV, the mean ε₂, smoothed by 0.1 eV, has peaks of 2.3 at 5.3 eV, 4.8 at 6.3 eV, 4.5 at 7.1 eV and 3.5 at 10.2 eV.", "Spin–orbit coupling, which is left out, narrows the least direct gap by 0.21 eV, and may move the onsets by as much."]}, "run_times": {"this_property": ["HSE06 single point with band energies (11 atoms, 3×3×3 k-mesh, bands at 11 k-points): 29 s on 16 vCPUs (Intel Xeon).", "r²SCAN+rVV10 single point with independent-particle optics (11 atoms, 60 k-points, 30-point k-mesh for the optics, 113 bands, k·p interpolation between the k-points): 93 s on 4 vCPUs (Intel Xeon).", "r²SCAN+rVV10 single point with independent-particle optics (11 atoms, 60 k-points, 1 k-point for the optics, 29 empty bands): 45 s on 4 vCPUs (Intel Xeon).", "Together these used 17 vCPU-minutes."]}}